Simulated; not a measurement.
{"formula": "MgMn5FeO12", "space_group": "P1", "property": "effective masses", "method": {"name": "r²SCAN+U+rVV10 without spin–orbit coupling or phonons, as the bare bands' conductivity masses, averaged over each edge's carriers at 300 K", "program": "The DFT code and BoltzTraP2 26.3.1"}, "notes": ["A carrier's mass is the harmonic mean over directions.", "The distance to the next band is the least at one k-point, among the states within 0.1 eV of the edge.", "A density-of-states mass is that of one band with both spins which would hold as many carriers.", "The moments are held in their order, which a real crystal may have lost at 300 K. Another order, even of nearly the same energy, can halve or double a heavy mass.", "Values are capped at 50 mₑ. A heavier mass is only rough, and the interpolation's noise can make it far too light.", "The calculated cell is nearly 3 copies of a smaller one. That folds the bands, so the next band can be the same one, brought from another wavevector.", "These masses can depend strongly on the U, and with the same U two codes differed by a quarter in one of our tests. Real carriers in such a crystal may hop as small polarons, which are left out.", "The remaining notes are on the crystal's structure and ground state.", "In our tests on oxides, the gap in r²SCAN with a U missed measured ones by 0.5 eV on average, and was about as often too wide as too narrow.", "r²SCAN+U+rVV10 can choose the wrong magnetic order, or give one to a crystal that really has none."], "caution": "Some of these results are doubtful; see the notes after them.", "values": {"electron_mass_mₑ": 1.7, "electron_masses_by_direction_mₑ": {"at 4° from the normal to the ac plane": 1.3, "at 5° from a": 1.7, "at 5° from the normal to the ab plane": 2.9}, "electron_mass_within_layers_mₑ": 1.4, "electron_density_of_states_mass_mₑ": 1.6, "effective_density_of_conduction_states_at_300_K_per_cm3": 5.2e+19, "distance_to_the_next_conduction_band_of_its_spin_eV": 0.12, "distance_to_the_conduction_bottom_of_the_other_spin_eV": 0.98, "hole_mass_mₑ": 45, "hole_masses_by_direction_mₑ": {"at 2° from [1−10]": 18, "at 7° from [110]": "over 50", "at 3° from c": "over 50"}, "hole_mass_within_layers_mₑ": 31, "hole_density_of_states_mass_mₑ": 17, "effective_density_of_valence_states_at_300_K_per_cm3": 1.8e+21, "distance_to_the_next_valence_band_of_its_spin_eV": 0.88, "distance_to_the_valence_top_of_the_other_spin_eV": 0.92}, "structure": {"cell": {"a": 4.99, "b": 4.988, "c": 9.454, "alpha": 84.33, "beta": 80.45, "gamma": 61.06}, "sites": [["Mg", "1a", -0.0117, -0.0001, 0.0056], ["Mn", "1a", 0.0915, 0.6535, 0.7458], ["Mn", "1a", 0.422, 0.9842, 0.7458], ["Mn", "1a", 0.5783, 0.6551, 0.2669], ["Mn", "1a", 0.7592, 0.3207, 0.7333], ["Mn", "1a", 0.906, -0.0128, 0.2875], ["Fe", "1a", 0.2446, 0.321, 0.2707], ["O", "1a", 0.057, 0.3028, 0.8514], ["O", "1a", 0.1641, 0.9481, 0.6379], ["O", "1a", 0.2226, 0.6575, 0.3738], ["O", "1a", 0.2608, 0.9796, 0.1618], ["O", "1a", 0.3451, 0.69, 0.8645], ["O", "1a", 0.438, 0.3277, 0.6466], ["O", "1a", 0.5531, 0.9668, 0.3741], ["O", "1a", 0.6423, 0.3074, 0.1612], ["O", "1a", 0.7369, 0.9837, 0.8513], ["O", "1a", 0.7815, 0.6709, 0.6467], ["O", "1a", 0.8611, 0.3294, 0.3753], ["O", "1a", 0.9282, 0.6897, 0.1618]], "relaxed_in": "r²SCAN+U+rVV10 (U = 1.7 eV on Mn and 2.5 eV on Fe)", "starting_structure": "a calculated one from the Materials Project"}, "ground_state": {"method": "r²SCAN+U+rVV10", "program": "dft", "energy_above_hull_meV_per_atom": 103, "magnetic_order": "ferrimagnetic", "kind_of_order_is_decided_in_this_method": false}, "notes_on_the_results": {"notes": ["Holes: 18.5 mₑ at 2° from [1−10], 100 at 7° from [110] and 360 at 3° from c, with a harmonic mean of 45.1. Within the layers the mass runs from 18.5 mₑ along [1−10] to 100 along [110], with a harmonic mean of 31.4, or 27.0 with the heavier counted as 50. Their density-of-states mass, that of one band with both spins which would hold as many carriers as all their valleys do, is 17.3 mₑ. At the edge's own wavevector, the next band of its spin lies 0.96 eV lower. Among the states within 0.1 eV of the edge, that vertical distance falls to about 0.88 eV. The other spin's edge lies about 0.92 eV lower.", "The gap of these bands, 1.05 eV, is well under HSE06's, 2.39, but HSE06 can overstate the gaps of such compounds, so either may be the nearer.", "The remaining notes are on the crystal's structure and ground state.", "Another structure of this formula, one from the Materials Project in space group P1 too but with its atoms arranged differently, lies 11 meV per atom below the crystal.", "The magnetic order is undecided, since the lowest states are too close to rank with confidence.", "The gap depends on the order: in r²SCAN+U+rVV10 and on the same k-points, another state, with opposed spins and no net moment, has a gap that is 0.07 eV wider."], "on_the_method": {"known_error": "We have no test on magnets or on bands as narrow as its holes', whose masses depend strongly on the functional and the U, and whose real carriers often hop as small polarons."}}, "run_times": {"this_property": ["r²SCAN+U+rVV10 single point with band energies, 6 runs (19 atoms, 224 k-points, spin-polarised): from 42 s (bands at 2 k-points) to 1.8 min (bands at 320 k-points) on 16 vCPUs (AMD EPYC), summing to 8.1 min.", "BoltzTraP2, band interpolation and Boltzmann transport (19 atoms, 5 bands, 613 irreducible k-points): 11 s on 4 vCPUs (Intel Xeon).", "Together these used 2.2 vCPU-hours."]}}